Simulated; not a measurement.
{"formula": "Cs5AtCl4", "space_group": "I4/m", "property": "effective masses", "method": {"name": "r²SCAN+rVV10 without spin–orbit coupling or phonons, as the bare bands' conductivity masses, averaged over each edge's carriers at 300 K", "program": "The DFT code and BoltzTraP2 26.3.1", "known_error": "Without spin–orbit coupling, masses in compounds of Tl, Pb, Bi, Po or At can be far off, and in our tests on two lead chalcogenides were about four times the measured ones or more."}, "notes": ["A carrier's mass is the harmonic mean over directions.", "The distance to the next band is the least at one k-point, among the states within 0.1 eV of the edge.", "Spin–orbit coupling on its heavy atoms can change the masses markedly.", "Values are capped at 50 mₑ. A heavier mass is only rough, and the interpolation's noise can make it far too light.", "Coordinates of k are in the reciprocal axes of the conventional cell.", "The remaining notes are on the crystal's structure and ground state.", "Nearly all the compounds of At from which the hull is built are copies of like elements' compounds, so a missing competing phase is likelier than usual.", "Spin–orbit coupling, left out unless a result names it, is strong in At. In our r²SCAN tests it raised four astatides' formation energies by 0.2 eV per At atom, lowered KAtF₄'s by as much, and narrowed the astatides' gaps by up to 0.9 eV.", "The gap in r²SCAN+rVV10 is typically 20 to 30% too narrow, by our tests.", "With spin–orbit coupling a gap in r²SCAN+rVV10 is usually too narrow, so it needn't be nearer the real one than the gap without."], "values": {"electron_mass_mₑ": 0.39, "electron_masses_by_direction_mₑ": {"in the ab plane": 0.4, "along c": 0.38}, "electron_density_of_states_mass_mₑ": 0.39, "effective_density_of_conduction_states_at_300_K_per_cm3": 6e+18, "conduction_bottom_at": "Γ", "distance_to_the_next_conduction_band_eV": 0.99, "hole_mass_mₑ": 1.1, "hole_masses_by_direction_mₑ": {"in the ab plane": "over 50", "along c": 0.37}, "hole_density_of_states_mass_mₑ": 5.9, "effective_density_of_valence_states_at_300_K_per_cm3": 3.6e+20, "valence_top_at": "zone-boundary point k = (1, 0, 0)", "distance_to_the_next_valence_band_eV": 0.25}, "structure": {"cell": {"a": 11.214, "c": 7.201}, "sites": [["Cs", "2a", 0, 0, 0], ["Cs", "8h", 0.1787, 0.3899, 0], ["At", "2b", 0, 0, 0.5], ["Cl", "8h", 0.1097, 0.6988, 0]], "relaxed_in": "r²SCAN+rVV10", "starting_structure": "a guess, made by putting other elements into another crystal's structure, with its cell estimated from like compounds, by learned potentials and a fit to DFT's volumes"}, "ground_state": {"method": "r²SCAN+rVV10", "program": "dft", "energy_above_hull_meV_per_atom": 67, "magnetic_order": "none"}, "notes_on_the_results": {"notes": ["Holes, whose edge lies at the zone-boundary point k = (1, 0, 0): 440 mₑ in the ab plane and 0.37 along c, with a harmonic mean of 1.11. Their density-of-states mass, with all bands and valleys, is 5.85 mₑ. At the edge's own wavevector, the next band lies 0.35 eV lower. Among the states within 0.1 eV of the edge, that vertical distance falls to about 0.25 eV."]}, "run_times": {"this_property": ["r²SCAN+rVV10 single point with band energies (10 atoms, 24 k-points, bands at 28 k-points): 36 s on 4 vCPUs (Intel Xeon).", "r²SCAN+rVV10 single point with band energies, 5 runs (10 atoms, 24 k-points): from 23 s (bands at 152 k-points) to 58 s (bands at 320 k-points) on 16 vCPUs, summing to 3.4 min.", "BoltzTraP2, band interpolation and Boltzmann transport (10 atoms, 4 bands, 655 irreducible k-points): 12 s on 4 vCPUs (Intel Xeon).", "Together these used 57 vCPU-minutes."]}}